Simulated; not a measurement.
{"formula": "Hf2TaCo", "space_group": "P4/mmm", "property": "magnetic ground state among collinear orders", "method": {"name": "r²SCAN", "program": "dft", "known_error": "On metals of V to Ni other than oxides and halides in our tests, it told rightly whether a magnet has a net moment or is an antiferromagnet in 82 of 96, made strong magnets' net moments 14% too large on average, and gave moments to 13 of 22 that have no magnetic order. Its competing phases and elements may have used any of our builds. Put on one zero, their energies agreed within 0.13 meV per atom in nine of ten, but about one magnetic run in fifty ended in another state."}, "notes": ["The moments are spins alone, and a site's is that within a sphere whose radius is about 0.4 of its atom's shortest bond.", "The values with spin–orbit coupling rest on a further run, with no atom moved and the spins started along c. All the others leave it out.", "The polarisation is averaged over about 0.1 eV.", "Moments that are too large can reverse the polarisation's sign, as they do in iron.", "r²SCAN puts the magnetic metals Cr, Fe and Co too low in energy beside many of their compounds, so one that has been made can seem unstable, most of all where that element is among its competing phases.", "In our tests r²SCAN made most magnetic metals' net moments too large, a few by over half. A weak moment can be several times too large, and even a large one may not be real."], "caution": "Some of these results are doubtful; see the notes after them.", "values": {"magnetic_order": "ferromagnetic", "kind_of_order_is_decided_in_this_method": true, "net_moment_μB_per_formula_unit": 0.92, "magnetisation_T": 0.15, "site_moments_μB": {"Hf": -0.06, "Ta": -0.06, "Co": 1.37}, "spin_polarisation_at_fermi_level_percent": 3, "with_spin_orbit": {"sizes_of_spin_moments_μB": {"Co": 1.37}, "net_spin_moment_μB_per_formula_unit": 0.93}, "without_it_on_the_same_k_points": {"sizes_of_spin_moments_μB": {"Co": 1.37}, "net_spin_moment_μB_per_formula_unit": 0.91}, "list_of_orders": [{"order": "parallel spins", "energy_meV_per_magnetic_atom": 0}, {"order": "spins opposed in none of the Co–Co pairs at 3.13 Å and all at 7.32 Å", "energy_meV_per_magnetic_atom": 8.6}, {"order": "spins opposed in half of the Co–Co pairs at 3.13 Å and none at 7.32 Å", "energy_meV_per_magnetic_atom": 51}, {"order": "spins opposed in half of the Co–Co pairs at 3.13 Å and half at 7.32 Å", "energy_meV_per_magnetic_atom": 62}, {"order": "spins opposed in all of the Co–Co pairs at 3.13 Å and all at 7.32 Å", "energy_meV_per_magnetic_atom": 67}]}, "structure": {"cell": {"a": 3.132, "c": 7.327}, "sites": [["Hf", "2g", 0, 0, 0.2794], ["Ta", "1c", 0.5, 0.5, 0], ["Co", "1d", 0.5, 0.5, 0.5]], "relaxed_in": "r²SCAN", "starting_structure": "a calculated one from the Alexandria database"}, "ground_state": {"method": "r²SCAN", "program": "dft", "energy_above_hull_meV_per_atom": 80}, "notes_on_the_results": {"notes": ["By their coarse meshes of k-points, the list's energies can be several meV off.", "This is the lowest state found from nine collinear starts. The list's distances and energies, per Co, are from rougher runs with fewer k-points, on the structure relaxed from parallel spins. With the two compared states relaxed and with the full k-points, the best other state lies 5.5 meV per Co higher. The list leaves out further states, from +65 up."]}}